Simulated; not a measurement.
{"formula": "NiSi64", "space_group": "P-43m", "property": "surface energy and band edges", "of": {"face": "(1 1 1)", "terminations": ["16 Si, with 16 Si at 0.79 Å and Ni at 1.57 Å beneath it as cut", "16 Si, with 16 Si at 0.79 Å and Ni at 2.36 Å beneath it as cut"]}, "method": {"name": "r²SCAN on a slab, with HSE06 for the band edges that are marked so", "program": "dft", "known_error": "In our tests on ten faces, ionisation energies were on average 0.4 eV off in HSE06 and 0.8 in r²SCAN, and up to 1.1 and 1.7 too low (MgO), and seven faces' affinities 0.3 and 0.4 eV off on average, and up to 0.9 and 1.2; the surface energy is untested."}, "notes": ["The band edges given are the crystal's own.", "Broken Si–Si bonds may be left dangling, and a face that rebonds can have a far lower energy and other band edges.", "The surface stress is rough: in our test on one face of a metal, it went from 0.8 to 1.9 N/m with the mesh and the thickness.", "The cut breaks 7.8 Si–Si (2.35 to 2.36 Å) bonds per nm², for the two new faces together.", "The slab's two sides differ, so its energy and stress are their means, and any pair of numbers is in the order of the terminations.", "The slab is bare and stoichiometric. A learned potential (PET-OMat) chose its cut and starting positions, from which r²SCAN relaxed it, with its middle held. A reconstruction may have been missed.", "The remaining notes are on the crystal's structure and ground state.", "In an intermetallic compound, boride, carbide or silicide of a transition metal, the gap in r²SCAN can be too wide as well as too narrow."], "caution": "Some of these results are doubtful; see the notes after them.", "structure": {"cell": {"a": 10.888}, "sites": [["Ni", "1a", 0, 0, 0], ["Si", "4e", 0.1268, 0.1268, 0.1268], ["Si", "4e", 0.2513, 0.2513, 0.2513], ["Si", "4e", 0.625, 0.625, 0.625], ["Si", "4e", 0.7499, 0.7499, 0.7499], ["Si", "6f", 0.2493, 0, 0], ["Si", "6g", 0.2501, 0.5, 0.5], ["Si", "12h", 0.2496, 0.5, 0], ["Si", "12i", 0.125, 0.125, 0.6256], ["Si", "12i", 0.3753, 0.3753, 0.1247]], "relaxed_in": "r²SCAN", "starting_structure": "a calculated one from the Open Quantum Materials Database", "slab": {"atoms": 195, "thickness_A": 18.9, "surface_cell": {"a": 15.4, "b": 15.4, "gamma": 60.0}}}, "values": {"mean_surface_energy_J_per_m2": 1.62, "ionisation_energy_eV": [4.96, 5.27], "electron_affinity_eV": [4.42, 4.73], "ionisation_energy_hse06_eV": [5.15, 5.52], "electron_affinity_hse06_eV": [4.16, 4.53], "work_function_eV": [4.68, 4.99], "mean_tensile_surface_stress_averaged_over_directions_N_per_m": 0.4, "outer_atoms_move_out_from_slab_middle_A": [{"Si": {"least": -0.38, "greatest": 0.43}}, {"Si": {"least": -0.55, "greatest": 0.48}}]}, "ground_state": {"method": "r²SCAN", "program": "dft", "energy_above_hull_meV_per_atom": 30, "magnetic_order": "none"}, "notes_on_the_results": {"notes": ["The slab has no gap, because its faces have states of their own or charge passes between them. Moments or a larger reconstruction could open a gap and lower the energy.", "HSE06 was run on a mesh that is coarse for a slab with no gap, so its band edges are less sure.", "Another cut of this face gives 1.65 J/m², as the mean of its two sides."]}, "run_times": {"this_property": ["The learned potential PET-OMat, first guess at the structure, which DFT may not use (65 atoms): 10 s on 4 vCPUs (Intel Xeon).", "The learned potential PET-OMat, screening and relaxations of candidate slabs, 5 runs: from 14 s (at most 128 atoms) to 6.9 min (at most 200 atoms, 6 faces) on 16 vCPUs, summing to 13 min.", "r²SCAN single point, 35 runs: from 21 s (65 atoms, 4 k-points, cell with vacuum) to 11 min (195 atoms, 20 k-points, cell with vacuum) on 16 vCPUs (Intel Xeon), summing to 1.9 h.", "r²SCAN relaxation in a fixed cell, 18 runs (cell with vacuum): from 64 s (65 atoms, 9 k-points, 7 steps) to 15 min (195 atoms, 12 k-points, 7 steps) on 16 vCPUs (Intel Xeon), summing to 83 min.", "HSE06 single point (65 atoms, 4 k-points): 15 s on 32 vCPUs (AMD EPYC).", "r²SCAN single point with band energies, 3 runs: from 18 s (65 atoms, 3×3×3 k-mesh, bands at 1 k-point) to 10 min (195 atoms, 20 k-points, bands at 12 k-points, cell with vacuum) on 16 vCPUs (Intel Xeon), summing to 18 min.", "HSE06 single point, 5 runs (4 k-points, cell with vacuum): from 2.6 min (65 atoms) to 12 min (130 atoms) on 16 vCPUs (Intel Xeon), summing to 36 min.", "Together these used 70 vCPU-hours.", "These runs were for 6 cuts of its faces together."]}}